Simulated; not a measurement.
{"formula": "TlH5P2O8", "space_group": "C2/c", "property": "Seebeck coefficient against doping and temperature", "of": {"carriers": "electrons"}, "method": {"name": "Boltzmann equation at a constant relaxation time, on r²SCAN's bands with spin–orbit coupling", "program": "The DFT code and BoltzTraP2 26.3.1", "known_error": "In our only tests with gaps over 1 eV in r²SCAN, on three oxides and TiCoSb, whose gaps reach 2.2 eV, it fell short of all 14 measured coefficients, typically by a third. Our checks add no k-points between the lines that a note describes, so a value can occasionally be off by several times what they show, above all where many bands cross near an edge, as in a supercell."}, "notes": ["Each mass is that of one parabolic band with as many electrons and the same conductivity or Seebeck coefficient.", "The values without an axis are for grains of all orientations side by side. In so low a symmetry the axes are the conductivity's principal ones, which are found anew at each doping and temperature.", "While one sign of carrier conducts, the coefficient depends on how the relaxation time changes with energy, and not on its length. The second set of values has scattering in proportion to the density of states, which in doped crystals missed measurements by more, nearly always falling short, and sometimes had the wrong sign.", "The highest power factor is sought among the dopings of 10¹⁷ to 10²¹ per cm³ that give the coefficient the carriers' own sign, and leave the Fermi level within 0.5 eV of the gap.", "Doping only moves the Fermi level in the static crystal's bands, which is crude at 10²¹ per cm³. Phonon drag and polarons are left out, and whether the crystal can be so doped or so heated isn't calculated.", "The remaining notes are on the crystal's structure and ground state.", "The gap in r²SCAN is typically 20 to 30% too narrow, by our tests.", "With spin–orbit coupling a gap in r²SCAN is usually too narrow, so it needn't be nearer the real one than the gap without."], "structure": {"cell": {"a": 10.198, "b": 7.78, "c": 9.594, "beta": 102.09}, "sites": [["Tl", "4a", 0, 0, 0], ["H", "4e", 0, 0.3015, 0.25], ["H", "8f", 0.1598, 0.4578, 0.4806], ["H", "8f", 0.1812, 0.268, 0.8228], ["P", "8f", 0.1831, 0.4434, 0.1965], ["O", "8f", 0.0801, 0.2979, 0.1752], ["O", "8f", 0.1516, 0.4164, 0.5773], ["O", "8f", 0.1787, 0.1371, 0.8173], ["O", "8f", 0.1922, 0.4631, 0.8364]], "relaxed_in": "r²SCAN", "starting_structure": "a measured one from the Crystallography Open Database"}, "values": {"net_doping_per_cm3": [1e+18, 1e+19, 1e+20, 1e+21], "seebeck_coefficient_microvolt_per_K": {"300 K": [-629, -432, -246, -95], "600 K": [-727, -529, -332, -141], "900 K": [-760, -561, -363, -163]}, "seebeck_coefficient_with_scattering_by_density_of_states_microvolt_per_K": {"300 K": [-534, -336, -147, -11], "600 K": [-650, -452, -256, -77], "900 K": [-709, -511, -313, -123]}, "seebeck_coefficient_by_axis_microvolt_per_K": {"best conducting": {"300 K": [-649, -452, -265, -108], "600 K": [-735, -536, -339, -143], "900 K": [-760, -561, -362, -160]}, "second": {"300 K": [-602, -404, -216, -65], "600 K": [-714, -516, -320, -140], "900 K": [-763, -565, -367, -175]}, "third": {"300 K": [-586, -389, -199, -42], "600 K": [-698, -500, -304, -127], "900 K": [-754, -556, -358, -169]}}, "conductivity_over_relaxation_time_1e18_per_ohm_m_s": {"300 K": [0.0093, 0.093, 0.86, 5.6], "600 K": [0.0047, 0.047, 0.45, 3.5], "900 K": [0.003, 0.03, 0.29, 2.5]}, "conductivity_over_relaxation_time_by_axis_1e18_per_ohm_m_s": {"best conducting": {"300 K": [0.018, 0.18, 1.7, 13], "600 K": [0.01, 0.1, 0.98, 8.0], "900 K": [0.0065, 0.065, 0.64, 5.4]}, "second": {"300 K": [0.0057, 0.057, 0.5, 2.5], "600 K": [0.0024, 0.024, 0.23, 1.6], "900 K": [0.0015, 0.015, 0.14, 1.2]}, "third": {"300 K": [0.0045, 0.044, 0.39, 1.6], "600 K": [0.0016, 0.016, 0.15, 1.0], "900 K": [0.00096, 0.0096, 0.093, 0.75]}}, "fermi_level_above_the_conduction_band_bottom_eV": {"300 K": [-0.12, -0.06, 0.0, 0.08], "600 K": [-0.33, -0.21, -0.09, 0.04], "900 K": [-0.56, -0.38, -0.2, -0.01]}, "conductivity_mass_in_electron_masses": {"300 K": [3.0, 3.0, 3.3, 5.0], "600 K": [6.0, 6.1, 6.2, 8.0], "900 K": [9.5, 9.5, 9.7, 11]}, "seebeck_mass_in_electron_masses": {"300 K": [2.9, 2.9, 3.0, 3.4], "600 K": [3.1, 3.1, 3.0, 2.8], "900 K": [2.6, 2.6, 2.6, 2.3]}, "highest_power_factor_over_relaxation_time_1e10_W_per_m_K2_s": {"300 K": 6.6, "600 K": 7.8, "900 K": 6.9}, "doping_at_that_power_factor_per_cm3": {"300 K": 4e+20, "600 K": 5e+20, "900 K": 7e+20}, "seebeck_coefficient_at_that_power_factor_microvolt_per_K": {"300 K": -157, "600 K": -191, "900 K": -200}, "gap_of_these_bands_eV": 5.32}, "ground_state": {"method": "r²SCAN", "program": "dft", "energy_above_hull_meV_per_atom": 0, "magnetic_order": "none"}, "notes_on_the_results": {"notes": ["The bands have a gap of 5.32 eV, against a gap of 5.77 eV without spin–orbit coupling.", "Within 0.3 eV of their bottom, the conduction bands have minima at Γ (one valley) and at the zone-boundary point k = (1, 0, 0) (one valley, 0.15 eV higher). Here k is in the reciprocal axes of the conventional cell. Valleys with a barrier of under 15 meV between them count as one. Where two bands cross, the interpolation can make the crossing look like a valley.", "The sums count the calculated bands' states within 1.2 eV of the band edges, with BoltzTraP2's limit on the Fermi function's argument (fd._FD_XMAX) set to 60. For the second set, our script finds the mean squared velocity at each energy in bins of 0.005 meV, on up to eight randomly shifted k-meshes.", "BoltzTraP2 interpolated the bands from 253 k-points that symmetry leaves distinct, and misses further points near the edges by about 1 meV. The crystal's lattice planes lie up to 9.4 Å apart, so each k-point near a band edge was put on a line of 12 across the zone, at right angles to those planes. As a check, the sums were repeated with lines of half as many, and with a Fourier series that is smoother from one line to the next, each time with other random shifts. That changes the given tables of Seebeck coefficients and conductivities by 1% or less, with a coefficient's size taken as at least 86 μV/K and at most 500."]}, "run_times": {"this_property": ["r²SCAN+SOC single point with band energies, 2 runs (32 atoms, 30 k-points): 27 s (bands at 34 k-points) and 34 s (bands at 40 k-points) on 16 vCPUs (AMD EPYC).", "r²SCAN+SOC single point with band energies (32 atoms, 30 k-points, bands at 205 k-points): 5.6 min on 16 vCPUs (Intel Xeon).", "BoltzTraP2, band interpolation and Boltzmann transport, 3 runs (32 atoms, 16 bands): from 15 s to 26 s (both of those: 253 irreducible k-points) on 4 vCPUs (AMD EPYC), summing to 65 s.", "BoltzTraP2, band interpolation and search for valleys (32 atoms, 16 bands, 54 irreducible k-points): 2 s on 4 vCPUs (Intel Xeon).", "Together these used 1.8 vCPU-hours."]}}